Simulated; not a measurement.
{"formula": "YbRh2Si2", "space_group": "I4/mmm", "property": "Bader charges", "method": {"name": "r²SCAN, with Bader's analysis of the density", "program": "our DFT code", "known_error": "In our tests on over 100 crystals, our DFT code's and VASP's mean charges of an element differed by 0.01 e in the median, and by about 0.3 e at most, in perchlorates, where our DFT code's match a calculation with all the electrons."}, "notes": ["A Bader charge is not an oxidation state: in a salt it's usually smaller, and in an alloy it also counts how the atoms share the space.", "Our own script averages the atoms' charges, and gives any maximum of the density on a bond between two like atoms of a non-metal or metalloid to those atoms.", "Electrons between the atoms, as in an electride, count as an atom's unless the density has a maximum there.", "The values leave out spin–orbit coupling.", "The remaining notes are on the crystal's structure and ground state.", "r²SCAN binds trivalent Yb too weakly, by about 0.6 eV for each Yb atom beyond its usual error, and divalent YbCl₂ by 0.4, in our tests against measurement. It also puts Yb's filled 4f levels too high, which narrows the gap of a compound of divalent Yb or closes it."], "caution": "The crystal's structure or ground state is in some doubt; see the notes after the results.", "structure": {"cell": {"a": 4.042, "c": 9.938}, "sites": [["Yb", "2a", 0, 0, 0], ["Rh", "4d", 0, 0.5, 0.25], ["Si", "4e", 0, 0, 0.376]], "relaxed_in": "r²SCAN", "starting_structure": "a calculated one from the Materials Project"}, "values": {"mean_charges_e": {"Yb": 1.51, "Rh": -1.06, "Si": 0.3}, "mean_basin_volumes_Å3": {"Yb": 15.0, "Rh": 19.0, "Si": 14.1}}, "ground_state": {"method": "r²SCAN", "program": "our DFT code", "energy_above_hull_meV_per_atom": 0, "magnetic_order": "ferromagnetic", "kind_of_order_is_decided_in_this_method": false}, "notes_on_the_results": {"notes": ["The remaining notes are on the crystal's structure and ground state.", "The magnetic order is undecided, since the lowest states are too close to rank with confidence. DFT often gives a metal weak moments that the real one lacks, so this one's may not be real.", "Spin–orbit coupling takes the ground state's density of states at the Fermi level from 0.69 to 1.10 per eV per atom. So large a change may come from a sharp peak, and is then unreliable.", "Spin–orbit coupling takes the ground state's largest spin moment from 0.27 to 0.13 μB."]}, "run_times": {"this_property": ["Our DFT code, r²SCAN single point with Bader charges (5 atoms, 1,152 k-points, spin-polarised): 61 s on 4 vCPUs (AMD EPYC)."]}}